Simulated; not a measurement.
{"formula": "GaAl14Si", "space_group": "Amm2", "property": "optical response and colour of a metal", "method": {"name": "r²SCAN", "program": "dft", "known_error": "In our tests on 21 metals, its reflectance near 633 nm missed the measured one by 4 percentage points in the median, but by 19 to 28 in copper, TiN and AuAl₂, and in an earlier test by 38 in VN."}, "notes": ["The spectrum is that of independent particles, without local fields or spin–orbit coupling. The free electrons' damping isn't calculated, but taken as 0.1 eV. The transitions between bands are smeared by 0.1 eV, and their lifetimes, which would smooth peaks and dips, are left out.", "A reflectance is a flat surface's at normal incidence, and the colour is that of its mirror reflection in daylight. They and ε are means over polarisations. The film is free-standing and has that mean ε, and the sunlight is AM1.5G. The sphere is far smaller than the wavelength, and a value for a range is a mean over photon energy.", "The lowest plasmon is taken as the first energy at which ε₁ rises through zero with an ε₂ under 2, or under 5 if that zero is sharp. The strongest peak of energy loss can lie far higher. Over 8 eV ε₁ often grazes zero, so the plasmon can be many eV wide, and another zero could have counted. Its energy hasn't been tested against measurement."], "values": {"unscreened_plasma_energy_of_free_electrons_eV": 9.48, "least_unscreened_plasma_energy_over_polarisations_eV": 9.2, "polarisation_of_plasmon_and_onset": "none, as they are those of the mean ε", "lowest_plasmon_eV": 16.06, "interband_onset_eV": null, "reflectance_percent": {"450 nm": 92, "550 nm": 92, "633 nm": 92, "650 nm": 92}, "permittivity_at_633_nm": {"ε1": -62, "ε2": 24}, "interband_ε2": {"0.5 eV": 241, "0.75 eV": 161, "1 eV": 98, "1.25 eV": 70, "1.5 eV": 49, "2 eV": 21, "3 eV": 6.2, "5 eV": 1.3}, "plasmonic_quality_−ε1/ε2_at_633_nm": 2.6, "colour_CIELAB": {"L*": 97, "a*": 0, "b*": 0, "C*": 0}, "sunlight_absorbed_by_an_opaque_piece_percent": 8, "daylight_through_a_10_nm_film_percent": 7, "width_of_hyperbolic_range_eV": 0.0, "absorption_of_a_small_sphere_in_water_um2_per_um3": {"400 to 700 nm": 2.1, "700 to 1350 nm": 0.63}, "mean_interband_ε2_from_800_to_2500_nm": 114}, "structure": {"cell": {"a": 9.249, "b": 5.656, "c": 9.708}, "sites": [["Ga", "2a", 0, 0, 0], ["Al", "2b", 0.5, 0, 0.1668], ["Al", "2b", 0.5, 0, 0.6664], ["Al", "4c", 0.2472, 0, 0.3343], ["Al", "4c", 0.2509, 0, 0.8333], ["Al", "4d", 0, 0.2498, 0.751], ["Al", "4e", 0.5, 0.2506, 0.9167], ["Al", "8f", 0.2489, 0.2489, 0.5834], ["Si", "2a", 0, 0, 0.5037]], "relaxed_in": "r²SCAN", "starting_structure": "a calculated one from the Alexandria database"}, "ground_state": {"method": "r²SCAN", "program": "dft", "energy_above_hull_meV_per_atom": 66, "magnetic_order": "none"}, "notes_on_the_results": {"notes": ["The free electrons' plasma energy is 9.48 eV (9.9 along a, 9.3 along b and 9.2 along c). With the transitions between bands, the lowest plasmon lies at 16.06 eV, where the mean ε₁ rises through zero and ε₂, with the free electrons' part, is 0.06.", "The mean ε₂ of the transitions between bands is already over 1 at 0.3 eV, the lowest energy that is looked at, so no onset is given. A clear window, in which it stays under 1 just above the plasmon, is looked for only where the plasmon lies under 5 eV.", "The absorption of a small sphere of it in water has no strong, clear peak between 0.5 and 5 eV, but rises to 18 μm² per μm³ by 5 eV. The sphere's plasmon needs ε₁ near −3.5 and a small ε₂."]}, "run_times": {"this_property": ["r²SCAN single point with independent-particle optics (16 atoms, 256 k-points, 112 bands, k·p interpolation between the k-points): 79 s on 16 vCPUs (AMD EPYC)."]}}